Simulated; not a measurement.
{"formula": "Cs4U2V2O13", "space_group": "Pmmn", "property": "electric field gradients and quadrupole couplings", "method": {"name": "r²SCAN", "program": "dft", "known_error": "In our tests on 74 crystals, 83 quadrupole couplings of various elements lay typically 10% from the measured ones, and within 25% four times in five, though small ones can be far off."}, "notes": ["The gradients are for atoms at rest. Vzz is the tensor's principal value of largest size. A coupling is the size of eQVzz/h, for the isotope's tabulated quadrupole moment Q (Stone, IAEA, INDC(NDS)-0833, 2021). A site's number counts its element's sites in the structure's order. The gradients are calculated with harder PAW data than usual, which can change the gradients at elements other than U by about a tenth.", "Spin–orbit coupling is left out, which can move the gradients at and beside U. In our tests it moved some heavy elements' by next to nothing, and Bi's in Bi₂Se₃ by over half.", "The remaining notes are on the crystal's structure and ground state.", "Where empty 5f levels set the gap, that in r²SCAN can be far narrower than a hybrid functional's, and we haven't tested it against measurement.", "With spin–orbit coupling a gap in r²SCAN is usually too narrow, so it needn't be nearer the real one than the gap without."], "caution": "Some of these results are doubtful; see the notes after them.", "structure": {"origin_choice": 2, "cell": {"a": 8.449, "b": 13.66, "c": 7.189}, "sites": [["Cs", "2a", 0.25, 0.25, 0.2309], ["Cs", "2b", 0.25, 0.75, 0.8708], ["Cs", "4e", 0.25, 0.5542, 0.4877], ["U", "4c", 0, 0, 0], ["V", "4f", 0.0413, 0.25, 0.7148], ["O", "2a", 0.25, 0.25, 0.6688], ["O", "4e", 0.25, 0.5116, 0.9548], ["O", "4f", 0.5516, 0.25, 0.5142], ["O", "8g", -0.011, 0.1481, 0.8386], ["O", "8g", 0.0322, 0.0677, 0.2204]], "relaxed_in": "r²SCAN", "starting_structure": "a measured one from the Crystallography Open Database"}, "values": {"sites": {"Cs1": {"Vzz_1e21_V_per_m2": 7.84, "asymmetry": 0.71, "isotope": "133Cs", "quadrupole_coupling_size_MHz": 0.65, "highest_NQR_line_MHz": 0.132}, "Cs2": {"Vzz_1e21_V_per_m2": 2.1, "asymmetry": 0.32, "isotope": "133Cs", "quadrupole_coupling_size_MHz": 0.175, "highest_NQR_line_MHz": 0.037}, "Cs3": {"Vzz_1e21_V_per_m2": 4.55, "asymmetry": 0.22, "isotope": "133Cs", "quadrupole_coupling_size_MHz": 0.378, "highest_NQR_line_MHz": 0.081}, "U": {"Vzz_1e21_V_per_m2": 60.1, "asymmetry": 0.62, "Vzz_axis": "towards a neighbouring O"}, "V": {"Vzz_1e21_V_per_m2": 2.49, "asymmetry": 0.98, "isotope": "51V", "quadrupole_coupling_size_MHz": 3.13, "highest_NQR_line_MHz": 0.601}, "O1": {"Vzz_1e21_V_per_m2": 4.17, "asymmetry": 0.38, "isotope": "17O", "quadrupole_coupling_size_MHz": 2.58, "highest_NQR_line_MHz": 0.754}, "O2": {"Vzz_1e21_V_per_m2": -3.9, "asymmetry": 0.18, "isotope": "17O", "quadrupole_coupling_size_MHz": 2.42, "highest_NQR_line_MHz": 0.72}, "O3": {"Vzz_1e21_V_per_m2": 1.45, "asymmetry": 0.96, "isotope": "17O", "quadrupole_coupling_size_MHz": 0.896, "highest_NQR_line_MHz": 0.239}, "O4": {"Vzz_1e21_V_per_m2": -3.02, "asymmetry": 0.78, "isotope": "17O", "quadrupole_coupling_size_MHz": 1.87, "highest_NQR_line_MHz": 0.512}, "O5": {"Vzz_1e21_V_per_m2": -1.48, "asymmetry": 0.8, "isotope": "17O", "quadrupole_coupling_size_MHz": 0.913, "highest_NQR_line_MHz": 0.25}}}, "ground_state": {"method": "r²SCAN", "program": "dft", "energy_above_hull_meV_per_atom": 0, "magnetic_order": "none"}, "notes_on_the_results": {"notes": ["Where the asymmetry is near 1, Vzz's sign and axis say little.", "The remaining notes are on the crystal's structure and ground state.", "The ground state's band edges weren't searched for again with spin–orbit coupling, so its gap with that may be too wide."]}, "run_times": {"this_property": ["r²SCAN single point with electric field gradients (42 atoms, 48 k-points, 800 eV cutoff): 1.7 min on 16 vCPUs (AMD EPYC)."]}}